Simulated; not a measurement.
{"formula": "Ta3W2Rh", "space_group": "P4/mmm", "property": "electric field gradients and quadrupole couplings", "method": {"name": "r²SCAN", "program": "dft", "known_error": "In our tests on 74 crystals, 83 quadrupole couplings of various elements lay typically 10% from the measured ones, and within 25% four times in five, though small ones can be far off."}, "notes": ["The gradients are for atoms at rest. Vzz is the tensor's principal value of largest size. A coupling is the size of eQVzz/h, for the isotope's tabulated quadrupole moment Q (Stone, IAEA, INDC(NDS)-0833, 2021). A site's number counts its element's sites in the structure's order.", "Spin–orbit coupling is left out, which can move the gradients at and beside Ta and W. In our tests it moved some heavy elements' by next to nothing, and Bi's in Bi₂Se₃ by over half.", "We haven't compared a gradient at W with measurement, so the known error doesn't cover it."], "caution": "Some of these results are doubtful; see the notes after them.", "structure": {"cell": {"a": 3.22, "c": 9.574}, "sites": [["Ta", "1a", 0, 0, 0], ["Ta", "2g", 0, 0, 0.3322], ["W", "2h", 0.5, 0.5, 0.1709], ["Rh", "1d", 0.5, 0.5, 0.5]], "relaxed_in": "r²SCAN", "starting_structure": "a calculated one from the Alexandria database"}, "values": {"sites": {"Ta1": {"Vzz_1e21_V_per_m2": -2.39, "asymmetry": 0.0, "Vzz_axis": "along c", "isotope": "181Ta", "quadrupole_coupling_size_MHz": 183, "highest_NQR_line_MHz": 39.3}, "Ta2": {"Vzz_1e21_V_per_m2": 5.18, "asymmetry": 0.0, "Vzz_axis": "along c", "isotope": "181Ta", "quadrupole_coupling_size_MHz": 397, "highest_NQR_line_MHz": 85.1}, "W": {"Vzz_1e21_V_per_m2": 7.43, "asymmetry": 0.0}, "Rh": {"Vzz_1e21_V_per_m2": -8.95, "asymmetry": 0.0}}}, "ground_state": {"method": "r²SCAN", "program": "dft", "energy_above_hull_meV_per_atom": 31, "magnetic_order": "none"}, "notes_on_the_results": {"notes": ["At Ta1, a coarser mesh of k-points changes the gradient by 6%.", "By Löwdin's projections, Ta1's d orbitals hold 4.06 electrons, and dxy + dx²−y² − (dxz + dyz)/2 − dz² is +0.03, with z along the axis of Vzz; Ta2's d orbitals hold 3.95 electrons, and dxy + dx²−y² − (dxz + dyz)/2 − dz² is +0.03, with z along the axis of Vzz. These counts move charge from anions to cations, so they compare only between sites with like neighbours, and to about 0.03 electron. A positive imbalance makes Vzz more positive, but uneven p orbitals, which aren't counted, often outweigh it.", "At W and Rh, a coarser mesh of k-points may change the gradient by up to a quarter, or by 0.04 × 10²¹ V/m² where it is small."]}, "run_times": {"this_property": ["r²SCAN single point with electric field gradients (6 atoms, 3,888 k-points): 10 s on 16 vCPUs (AMD EPYC).", "r²SCAN single point with electric field gradients (6 atoms, 1,960 k-points): 17 s on 4 vCPUs (AMD EPYC).", "r²SCAN single point (6 atoms, 864 k-points): 16 s on 4 vCPUs (AMD EPYC).", "Together these used 4.9 vCPU-minutes."]}}